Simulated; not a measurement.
{"formula": "Na3Si17", "space_group": "Fd-3m", "property": "relaxed structure and ground state", "method": {"name": "r²SCAN+D3", "program": "dft", "in_general": "The crystal is relaxed with density functional theory in a plane-wave PAW code, using r²SCAN+D3, with spin. That is r²SCAN, a meta-GGA functional, with the D3(BJ) correction for dispersion forces. DFT starts from a learned potential's guess (PET-MAD or PET-OMat) where that lies near the starting structure, and from the starting structure too where the guess goes far. A few collinear magnetic orders are tried wherever a moment survives, and the relaxation keeps the starting symmetry unless such an order lowers it. All this is at 0 K, for perfectly ordered crystals, without zero-point energy, spin–orbit coupling or a Hubbard U. D3 adds an attraction between pairs of atoms, whose strength goes by their elements and their numbers of neighbours. It is used with Becke–Johnson damping and without its three-body term. D4 has one, but its pair terms differ too, since they depend on charges and have other fitted numbers. In the binding between layers, chains or molecules, that difference outweighed the triples in about half of 38 crystals that we compared. For some elements the pairs' strength can change abruptly with the number of neighbours, which put steps of up to 75 meV per atom in the energies of their measured crystals as we scaled the cells. Such steps turned up with Cr, Mn, Fe, Co, Ni, Ge, Mo, Tc, Ru, Pd, In, Sn, W, Re, Tl and Pb, though seldom with some of them."}, "values": {"volume_Å3_per_atom": 19.64, "density_g_per_cm3": 2.31, "formation_energy_eV_per_atom": -0.007, "band_gap_eV": 0.0, "magnetic_order": "none"}, "structure": {"origin_choice": 2, "cell": {"a": 14.647}, "sites": [["Na", "8a", 0.125, 0.125, 0.125], ["Na", "16d", 0.5, 0.5, 0.5], ["Si", "8b", 0.375, 0.375, 0.375], ["Si", "32e", 0.282, 0.282, 0.282], ["Si", "96g", 0.0674, 0.0674, 0.8713]], "relaxed_in": "r²SCAN+D3", "starting_structure": "a measured one from the Crystallography Open Database", "before_relaxation": {"space_group": "Fd-3m", "origin_choice": 2, "cell": {"a": 14.716}, "sites": [["Na", "8a", 0.125, 0.125, 0.125], ["Na", "16d", 0.5, 0.5, 0.5], ["Si", "8b", 0.375, 0.375, 0.375], ["Si", "32e", 0.282, 0.282, 0.282], ["Si", "96g", 0.0674, 0.0674, 0.8712]]}}, "measured": ["Measured at an unlisted temperature: a = 14.716 Å (Stefanoski et al., Crystal Growth & Design, 2013; COD 4507227). The relaxed volume is 1.4% smaller. In the measured cell, the relaxed fractional coordinates put every atom within 0.01 Å of its measured place."], "notes_on_the_results": {"notes": ["Relaxed Na₃Si₁₇: space group Fd-3m, 40 atoms in the primitive cell, 19.64 Å³ per atom, 2.31 g/cm³", "Neighbours: Na1 has 28 Si (12 at 3.90 and 16 at 3.98 Å). Na2 has 20 Si (2 at 3.17, 6 at 3.26 and 12 at 3.36 Å). Si1 has 4 Si at 2.36 Å and 4 Na at 3.17 Å. Si2 has 4 Si at 2.36 Å and 3 Na at 3.26 Å. Si3 has 4 Si (2 at 2.35, 1 at 2.36 and 1 at 2.39 Å) and 2 Na at 3.36 Å [2 more Na at 3.90 to 3.98 Å].", "Formation energy: −0.007 eV per atom, from bcc Na (space group Im-3m) and Si (space group Fd-3m).", "Magnetism: no moments survive from a start with parallel spins.", "Band gap (r²SCAN+D3): none, so it is a metal. Its Fermi level lies about 0.8 eV above a gap of about 0.9 eV, with 6 electrons between them for every 40 atoms. The density of states at the Fermi level, averaged over about 0.1 eV, is 0.28 per eV per atom."]}, "run_times": {"this_calculation": ["The learned potential PET-MAD, first guess at the structure, which DFT may not use (40 atoms): 10 s on 4 vCPUs (Intel Xeon).", "r²SCAN+D3 single point (40 atoms, 16 k-points, spin-polarised): 23 s on 4 vCPUs (AMD EPYC).", "r²SCAN+D3 single point, 2 runs (40 atoms, 4×4×4 k-mesh, light settings): 7 s and 9 s (spin-polarised) on 16 vCPUs.", "r²SCAN+D3 relaxation, 2 runs (40 atoms): 12 s (4×4×4 k-mesh, 5 steps) and 13 s (5×5×5 k-mesh, 3 steps) on 16 vCPUs.", "r²SCAN+D3 single point with band energies (40 atoms, 4×4×4 k-mesh, bands at 32 k-points): 17 s on 16 vCPUs (Intel Xeon).", "s-dftd3, D3 dispersion energies at several volumes (40 atoms): 1 s on 4 vCPUs (AMD EPYC).", "Together these used 18 vCPU-minutes."]}}